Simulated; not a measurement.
{"formula": "ErNiSi3", "space_group": "Cmmm", "property": "shifts of the vibrations at Γ with pressure", "method": {"name": "harmonic modes at Γ, from force constants by perturbation theory in r²SCAN, in cells with 2% less and more volume, with the shape and atoms relaxed", "program": "Our DFT code, with our own scripts for the modes and their slopes", "known_error": "In our only test on a metal, Sb, the slope was nearly twice the measured one, while in 14 insulators without moments, half of 62 measured slopes, all under 10 cm⁻¹ per GPa, were met within 0.4."}, "notes": ["A Grüneisen parameter is −d ln ν/d ln V, and a slope is that times the frequency over the bulk modulus, both at zero pressure and 0 K.", "In our tests, two codes' Grüneisen parameters differed by up to 0.15 for lines above 170 cm⁻¹, and mostly by up to 0.4 for those from 90 to 150, and none under 90 was compared. For a line near 90 cm⁻¹ that pressure softens fast, they were −5.9 and −4.4.", "In our tests on 20 non-magnetic metals in r²SCAN, 1.5 times the k-points along each axis changed the highest line's Grüneisen parameter by 3% or less in 18, and by 10 and 14% in the other two.", "The k-points can move a metal's low modes far: in our tests a denser mesh raised one by half in one metal, and made a large imaginary one real in another.", "Our tests of these vibrations against measurement had no crystal with a partly filled 4f shell in the core.", "The remaining notes are on the crystal's structure and ground state.", "Er is calculated as trivalent, with its 4f electrons held in the core, so their moment and levels are left out. Its PAW file is pslibrary's, regenerated with an added f projector that was set by agreement with VASP."], "caution": "Some of these results are doubtful; see the notes after them.", "structure": {"cell": {"a": 3.899, "b": 20.847, "c": 3.918}, "sites": [["Er", "4i", 0, 0.1688, 0], ["Ni", "4j", 0, 0.3894, 0.5], ["Si", "4i", 0, 0.4436, 0], ["Si", "4j", 0, 0.0565, 0.5], ["Si", "4j", 0, 0.2822, 0.5]], "relaxed_in": "r²SCAN", "starting_structure": "a measured one from the Crystallography Open Database"}, "values": {"highest_mode_slope_cm-1_per_GPa": 4.5, "highest_mode_gruneisen_parameter": 1.23, "least_gruneisen_parameter_of_modes_from_50_cm-1": 0.8, "modes": [{"frequency_cm-1": 70, "symmetry": "B3g", "allowed_in": "Raman", "gruneisen_parameter": 7.8, "slope_cm-1_per_GPa": 4.2, "kinetic_energy_and_motion": "Si 72%, Ni 16%; stretches Si–Si"}, {"frequency_cm-1": 90, "symmetry": "B3g", "allowed_in": "Raman", "gruneisen_parameter": 1.9, "slope_cm-1_per_GPa": 1.3, "kinetic_energy_and_motion": "Er 60%, Ni 25%, Si 15%"}, {"frequency_cm-1": 91, "symmetry": "B1g", "allowed_in": "Raman", "gruneisen_parameter": 1.7, "slope_cm-1_per_GPa": 1.2, "kinetic_energy_and_motion": "Er 62%, Si 38%"}, {"frequency_cm-1": 96, "symmetry": "B1u", "allowed_in": "infrared", "gruneisen_parameter": 5.7, "slope_cm-1_per_GPa": 4.2, "kinetic_energy_and_motion": "Si 50%, Ni 44%; stretches Si–Si"}, {"frequency_cm-1": 103, "symmetry": "B3u", "allowed_in": "infrared", "gruneisen_parameter": 4.3, "slope_cm-1_per_GPa": 3.4, "kinetic_energy_and_motion": "Ni 47%, Si 45%; stretches Si–Si"}, {"frequency_cm-1": 106, "symmetry": "B1g", "allowed_in": "Raman", "gruneisen_parameter": 2.3, "slope_cm-1_per_GPa": 1.9, "kinetic_energy_and_motion": "Ni 51%, Si 39%; stretches Si–Si"}, {"frequency_cm-1": 109, "symmetry": "Ag", "allowed_in": "Raman", "gruneisen_parameter": 1.8, "slope_cm-1_per_GPa": 1.5, "kinetic_energy_and_motion": "Er 100%"}, {"frequency_cm-1": 131, "symmetry": "B1u", "allowed_in": "infrared", "gruneisen_parameter": 1.8, "slope_cm-1_per_GPa": 1.8, "kinetic_energy_and_motion": "Si 66%, Er 26%"}, {"frequency_cm-1": 132, "symmetry": "B3u", "allowed_in": "infrared", "gruneisen_parameter": 1.7, "slope_cm-1_per_GPa": 1.7, "kinetic_energy_and_motion": "Si 70%, Er 24%"}, {"frequency_cm-1": 147, "symmetry": "B3g", "allowed_in": "Raman", "gruneisen_parameter": 0.8, "slope_cm-1_per_GPa": 0.9, "kinetic_energy_and_motion": "Si 51%, Ni 33%, Er 16%"}, {"frequency_cm-1": 150, "symmetry": "B1g", "allowed_in": "Raman", "gruneisen_parameter": 0.9, "slope_cm-1_per_GPa": 1.1, "kinetic_energy_and_motion": "Si 51%, Er 27%, Ni 23%"}, {"frequency_cm-1": 156, "symmetry": "B2u", "allowed_in": "infrared", "gruneisen_parameter": 1.8, "slope_cm-1_per_GPa": 2.1, "kinetic_energy_and_motion": "Er 46%, Ni 30%, Si 24%"}, {"frequency_cm-1": 219, "symmetry": "B3g", "allowed_in": "Raman", "gruneisen_parameter": 1.26, "slope_cm-1_per_GPa": 2.1, "kinetic_energy_and_motion": "Si 88%"}, {"frequency_cm-1": 235, "symmetry": "Ag", "allowed_in": "Raman", "gruneisen_parameter": 1.43, "slope_cm-1_per_GPa": 2.6, "kinetic_energy_and_motion": "Ni 89%"}, {"frequency_cm-1": 240, "symmetry": "B3u", "allowed_in": "infrared", "gruneisen_parameter": 1.52, "slope_cm-1_per_GPa": 2.8, "kinetic_energy_and_motion": "Si 86%"}, {"frequency_cm-1": 251, "symmetry": "B1u", "allowed_in": "infrared", "gruneisen_parameter": 1.62, "slope_cm-1_per_GPa": 3.1, "kinetic_energy_and_motion": "Si 86%"}, {"frequency_cm-1": 281, "symmetry": "B2u", "allowed_in": "infrared", "gruneisen_parameter": 0.89, "slope_cm-1_per_GPa": 1.9, "kinetic_energy_and_motion": "Si 100%"}, {"frequency_cm-1": 291, "symmetry": "B2u", "allowed_in": "infrared", "gruneisen_parameter": 1.11, "slope_cm-1_per_GPa": 2.5, "kinetic_energy_and_motion": "Si 89%"}, {"frequency_cm-1": 368, "symmetry": "B2u", "allowed_in": "infrared", "gruneisen_parameter": 1.66, "slope_cm-1_per_GPa": 4.7, "kinetic_energy_and_motion": "Si 60%, Ni 40%; stretches Ni–Si"}, {"frequency_cm-1": 371, "symmetry": "B3g", "allowed_in": "Raman", "gruneisen_parameter": 1.71, "slope_cm-1_per_GPa": 4.9, "kinetic_energy_and_motion": "Si 73%, Ni 27%; stretches Ni–Si and Si–Si"}, {"frequency_cm-1": 374, "symmetry": "B1u", "allowed_in": "infrared", "gruneisen_parameter": 1.81, "slope_cm-1_per_GPa": 5.2, "kinetic_energy_and_motion": "Si 71%, Ni 29%; stretches Ni–Si and Si–Si"}, {"frequency_cm-1": 381, "symmetry": "B1g", "allowed_in": "Raman", "gruneisen_parameter": 1.44, "slope_cm-1_per_GPa": 4.2, "kinetic_energy_and_motion": "Si 74%, Ni 26%; stretches Ni–Si and Si–Si"}, {"frequency_cm-1": 385, "symmetry": "B3u", "allowed_in": "infrared", "gruneisen_parameter": 1.53, "slope_cm-1_per_GPa": 4.5, "kinetic_energy_and_motion": "Si 71%, Ni 28%; stretches Ni–Si and Si–Si"}, {"frequency_cm-1": 422, "symmetry": "B1g", "allowed_in": "Raman", "gruneisen_parameter": 2.11, "slope_cm-1_per_GPa": 6.8, "kinetic_energy_and_motion": "Si 99%; stretches Si–Si"}, {"frequency_cm-1": 457, "symmetry": "Ag", "allowed_in": "Raman", "gruneisen_parameter": 1.56, "slope_cm-1_per_GPa": 5.5, "kinetic_energy_and_motion": "Si 92%; stretches Ni–Si and Si–Si"}, {"frequency_cm-1": 475, "symmetry": "Ag", "allowed_in": "Raman", "gruneisen_parameter": 1.15, "slope_cm-1_per_GPa": 4.2, "kinetic_energy_and_motion": "Si 100%; stretches Si–Si"}, {"frequency_cm-1": 481, "symmetry": "Ag", "allowed_in": "Raman", "gruneisen_parameter": 1.23, "slope_cm-1_per_GPa": 4.5, "kinetic_energy_and_motion": "Si 97%; stretches Si–Si"}], "bulk_modulus_GPa": 130, "percent_change_of_axes_for_1_percent_of_volume": {"a": 0.35, "b": 0.23, "c": 0.42}}, "ground_state": {"method": "r²SCAN", "program": "our DFT code", "energy_above_hull_meV_per_atom": 0, "magnetic_order_without_4f_moments": "none"}, "notes_on_the_results": {"notes": ["If it's really a metal, free electrons largely hide the infrared lines.", "A separate calculation of its harmonic spectrum, by frozen waves, found no imaginary mode at its own wavevectors."]}, "run_times": {"this_property": ["Our DFT code, r²SCAN relaxation in a fixed cell, 6 runs (10 atoms, 640 k-points): from 9 s (3 steps) to 57 s (4 steps) on 16 vCPUs, summing to 2.0 min.", "Our DFT code, r²SCAN DFPT Γ-point phonons with their ground state, 3 runs (10 atoms, 640 k-points): 14 to 20 min each on 16 vCPUs (Intel Xeon), summing to 52 min.", "Together these used 14 vCPU-hours."]}}